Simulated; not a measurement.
{"formula": "Sn3As4", "space_group": "P-43m", "property": "phonon spectrum", "method": {"name": "harmonic phonons by finite displacements in r²SCAN+rVV10", "program": "The DFT code for the forces and phonopy 4.13 for the interpolation, with our own scripts for the force constants and sums", "known_error": "In our tests of r²SCAN on insulators without moments, the highest optical frequency at Γ, without any longitudinal shift, was typically 1.3% from the measured one (91 crystals) and the entropy at 298 K 1.2% (62), with nine in ten within about 6 and 4%, but one soft polar mode was 30% too low."}, "notes": ["The force constants are from frozen waves at 4 distinct wavevectors, on a superlattice that is at least 11 Å across.", "The LO–TO splitting is from Born charges and ε∞ found by perturbation theory with r²SCAN.", "The optical frequencies at Γ are without the shift of the longitudinal modes.", "The sums over the modes are given whether or not the crystal survives to each temperature, and leave out anharmonicity and thermal expansion.", "An instability between the calculated wavevectors could be missed, as could a weak one to a uniform strain.", "The Debye temperature is that of a Debye spectrum with the same mean frequency, and can lie far from the usual one, which rests on the sound waves.", "The dispersion's lines are in the reciprocal axes of the conventional cell, and run from Γ up to the wave that doubles the primitive cell. A point with * is interpolated, which is least sure for the lowest branches, and can make a real mode imaginary. At ζ = 0 the longitudinal modes have their shift for that direction.", "The values leave out spin–orbit coupling."], "caution": "The crystal's structure or ground state is in some doubt; see the notes after the results.", "values": {"has_imaginary_modes": false, "highest_frequency_cm-1": 238, "optical_frequencies_at_gamma_cm-1": [59, 59, 59, 91, 91, 91, 167, 183, 183, 183, 192, 192, 217, 217, 217, 227, 227, 227], "highest_longitudinal_frequency_at_gamma_cm-1": 237, "frequencies_at_zone_boundary_cm-1": {"R": [32, 32, 32, 55, 55, 61, 61, 61, 157, 169, 185, 185, 185, 195, 195, 217, 217, 217, 225, 225, 225], "M": [38, 57, 57, 67, 72, 72, 79, 99, 110, 149, 166, 166, 191, 193, 200, 210, 216, 216, 218, 230, 230], "X": [46, 46, 58, 58, 72, 77, 92, 92, 105, 154, 154, 181, 186, 186, 206, 210, 210, 219, 219, 225, 238]}, "dispersion_cm-1": {"(ζ, 0, 0)": {"ζ = 0": [0, 0, 0, 59, 59, 59, 91, 91, 91, 167, 183, 183, 185, 192, 192, 217, 217, 217, 227, 227, 237], "ζ = 1/8*": [15, 15, 25, 60, 60, 62, 91, 91, 93, 166, 178, 183, 183, 190, 197, 217, 217, 219, 225, 225, 237], "ζ = 1/4*": [30, 30, 48, 60, 60, 69, 91, 91, 98, 161, 168, 184, 184, 186, 202, 215, 215, 221, 222, 222, 238], "ζ = 3/8*": [41, 41, 59, 59, 65, 75, 92, 92, 103, 156, 159, 182, 185, 185, 205, 212, 212, 220, 220, 224, 238], "ζ = 1/2": [46, 46, 58, 58, 72, 77, 92, 92, 105, 154, 154, 181, 186, 186, 206, 210, 210, 219, 219, 225, 238]}, "(ζ, ζ, 0)": {"ζ = 0": [0, 0, 0, 59, 59, 59, 91, 91, 91, 167, 183, 183, 185, 192, 192, 217, 217, 217, 227, 227, 237], "ζ = 1/8*": [16, 23, 37, 61, 62, 63, 91, 91, 95, 164, 176, 180, 183, 193, 196, 216, 218, 218, 225, 227, 235], "ζ = 1/4*": [30, 46, 60, 62, 65, 70, 87, 92, 103, 157, 167, 171, 186, 193, 199, 214, 215, 221, 225, 226, 230], "ζ = 3/8*": [39, 58, 59, 64, 69, 75, 79, 96, 109, 151, 166, 166, 189, 194, 200, 210, 215, 220, 222, 227, 229], "ζ = 1/2": [38, 57, 57, 67, 72, 72, 79, 99, 110, 149, 166, 166, 191, 193, 200, 210, 216, 216, 218, 230, 230]}, "(ζ, ζ, ζ)": {"ζ = 0": [0, 0, 0, 59, 59, 59, 91, 91, 91, 167, 183, 183, 185, 192, 192, 217, 217, 217, 227, 227, 237], "ζ = 1/8*": [21, 21, 47, 61, 63, 63, 91, 91, 97, 163, 175, 175, 184, 194, 194, 218, 218, 218, 226, 226, 233], "ζ = 1/4*": [35, 35, 57, 64, 64, 73, 85, 85, 117, 156, 170, 170, 184, 197, 197, 217, 217, 220, 225, 226, 226], "ζ = 3/8*": [38, 38, 44, 61, 61, 67, 67, 68, 145, 162, 178, 178, 184, 197, 197, 216, 216, 219, 223, 225, 225], "ζ = 1/2": [32, 32, 32, 55, 55, 61, 61, 61, 157, 169, 185, 185, 185, 195, 195, 217, 217, 217, 225, 225, 225]}}, "density_of_states": {"bin_width_cm-1": 20, "percent_of_modes": [0, 4, 10, 17, 7, 3, 1, 5, 9, 13, 13, 17]}, "mean_frequency_cm-1": 144, "mean_frequency_by_element_cm-1": {"Sn": 130, "As": 154}, "debye_temperature_of_the_mean_frequency_K": 276, "widest_gap_cm-1": 0, "zero_point_energy_meV_per_atom": 26.8, "vibrational_free_energy_meV_per_atom": {"50 K": 26, "100 K": 20, "200 K": -4, "298 K": -38, "600 K": -189, "1000 K": -448}, "vibrational_entropy_J_per_K_mol_atoms": {"50 K": 6.1, "100 K": 15.3, "200 K": 29.3, "298 K": 38.6, "600 K": 55.6, "1000 K": 68.2}, "isochoric_heat_capacity_J_per_K_mol_atoms": {"50 K": 9.4, "100 K": 17.3, "200 K": 22.5, "298 K": 23.8, "600 K": 24.6, "1000 K": 24.8}, "isochoric_specific_heat_at_298_K_J_per_g_K": 0.254, "mean_on_site_force_constant_N_per_m": {"Sn": 155, "As": 124}, "rms_displacement_along_one_axis_at_298_K_Å": {"Sn": 0.108, "As": 0.112}, "rms_displacement_along_one_axis_at_0_K_Å": {"Sn": 0.04, "As": 0.045}}, "structure": {"cell": {"a": 5.777}, "sites": [["Sn", "3c", 0, 0.5, 0.5], ["As", "4e", 0.2141, 0.2141, 0.2141]], "relaxed_in": "r²SCAN+rVV10", "starting_structure": "a calculated one from the Materials Project"}, "ground_state": {"method": "r²SCAN+rVV10", "program": "dft", "energy_above_hull_meV_per_atom": 14, "magnetic_order": "none"}, "notes_on_the_results": {"notes": ["The zone's boundary is listed only where a wave doubles the cell. The softest mode there has 56% of its kinetic energy on Sn and 44% on As.", "The spectrum has no gap wider than 6 cm⁻¹.", "The remaining notes are on the crystal's structure and ground state.", "At its size, the gap in r²SCAN+rVV10 is typically 20 to 40% too narrow, by our tests, and can be under half the real one."]}, "run_times": {"this_property": ["r²SCAN+rVV10 single point (7 atoms, 256 k-points): 12 s on 4 vCPUs (AMD EPYC).", "r²SCAN+rVV10 single point, 13 runs: from 11 s (7 atoms, 256 k-points) to 24 s (14 atoms, 128 k-points) on 16 vCPUs (AMD EPYC), summing to 3.9 min.", "r²SCAN DFPT permittivity and Born charges with their ground state (7 atoms, 108 k-points, 500-point k-mesh for the density and further k-points of its own for the field's response): 80 s on 4 vCPUs (AMD EPYC).", "phonopy, phonon spectrum and thermal properties from given force constants (7 atoms): 1 s on 4 vCPUs (AMD EPYC).", "phonopy, phonon density of states from given force constants (7 atoms): 1 s on 4 vCPUs (AMD EPYC).", "phonopy, phonon dispersion from given force constants (7 atoms): 1 s on 4 vCPUs (AMD EPYC).", "Together these used 68 vCPU-minutes."]}}